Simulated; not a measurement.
{"formula": "Sn(SCN)F", "space_group": "Pnma", "property": "relaxed structure and formation energy", "method": {"name": "r²SCAN+rVV10", "program": "dft", "known_error": "On crystals of molecules or chains in our tests, it missed measured formation enthalpies by 0.07 eV per atom and volumes by 3% on average. Its competing phases and elements may have used one too. Put on one zero, their energies agreed within 0.13 meV per atom in nine of ten, but about one magnetic run in fifty ended in another state."}, "notes": ["A learned potential took the relaxation's first steps, and DFT finished it. No distortion of lower symmetry was looked for, except any that an order of spins or orbitals brings, so the crystal may be unstable against one.", "The values with spin–orbit coupling rest on a further run, with no atom moved. All the others leave it out.", "The hull is built from a list of measured and predicted phases of these elements, in the same method. Most of those were relaxed by a learned potential and then loosely by DFT, which in a few left the potential's cell as it was.", "Our list of phases has no other structure of this formula, so none was compared.", "The gap in r²SCAN+rVV10 is typically 20 to 30% too narrow, by our tests."], "structure": {"cell": {"a": 7.601, "b": 4.292, "c": 11.903}, "sites": [["Sn", "4c", 0.1329, 0.25, 0.1013], ["C", "4c", 0.4314, 0.25, 0.8929], ["N", "4c", 0.3145, 0.25, 0.9575], ["S", "4c", 0.0862, 0.25, 0.7002], ["F", "4c", 0.4215, 0.25, 0.5272]], "relaxed_in": "r²SCAN+rVV10", "before_relaxation": {"source": "a calculated one from the Materials Project", "space_group": "Pnma", "cell": {"a": 7.813, "b": 4.399, "c": 12.442}, "sites": [["Sn", "4c", 0.14, 0.25, 0.0943], ["C", "4c", 0.4309, 0.25, 0.8916], ["N", "4c", 0.3174, 0.25, 0.955], ["S", "4c", 0.0805, 0.25, 0.6982], ["F", "4c", 0.4217, 0.25, 0.5272]]}}, "values": {"formation_energy_eV_per_atom": -0.652, "energy_above_hull_meV_per_atom": 247, "cohesive_energy_eV_per_atom": 4.64, "band_gap_eV": 2.96, "gap_is_direct": false, "least_direct_gap_eV": 3.18, "density_g_per_cm3": 3.35, "volume_Å3_per_atom": 19.42, "magnetic_order": "none", "formation_energy_with_spin_orbit_eV_per_atom": -0.646, "band_gap_with_spin_orbit_eV": 2.94, "least_direct_gap_with_spin_orbit_eV": 3.16, "dimensions_of_bonding": 1, "is_polar": false, "nearest_neighbours_Å": {"C–N": 1.18, "C–S": 1.62, "Sn–N": 2.2, "Sn–F": 2.22}, "neighbours": {"Sn": "1 N at 2.20 Å and 3 F (1 at 2.22 and 2 at 2.36 Å) [SnNF₃, all to one side, with angles of 67, 80, 85 and 131°]", "C": "1 N at 1.18 Å and 1 S at 1.62 Å (N–C–S 178°)", "N": "1 C at 1.18 Å and 1 Sn at 2.20 Å (C–N–Sn 170°)", "S": "1 C at 1.62 Å", "F": "3 Sn (1 at 2.22 and 2 at 2.36 Å)"}, "shortest_distances_of_other_pairs_Å": {"Sn–Sn": 3.81}, "lowest_mixture_of_other_formulas": [{"formula": "SnS2", "space_group": "P-3m1", "share_of_atoms": 0.3, "formation_energy_eV_per_atom": -0.521, "structure_is_from": "the Materials Project"}, {"formula": "SnF2", "space_group": "Pbcn", "share_of_atoms": 0.3, "formation_energy_eV_per_atom": -2.446, "structure_is_from": "our own calculations"}, {"formula": "N2", "space_group": "P4_2/mnm", "share_of_atoms": 0.2, "formation_energy_eV_per_atom": -0.047, "structure_is_from": "the Materials Project"}, {"formula": "C", "share_of_atoms": 0.2}], "energy_above_that_mixture_meV_per_atom": 247}, "notes_on_the_results": {"notes": ["Through its 1 N and 3 F, Sn shares edges with 2 Sn, and corners with 2 Sn (Sn–F–Sn 131°). That count leaves out C and S.", "The strongest bonds, judged by their lengths, form chains, and the shortest contact between those is Sn–S at 3.25 Å.", "The formation energy is relative to grey Sn, graphite, N₂ molecules, orthorhombic S₈ and F₂ molecules.", "The SnF₂ in the mixture lies 5 meV per atom below a measured form, which is in space group C2/c (COD 1523455).", "No moments survive from a start with parallel spins.", "The band gap is indirect, from Γ to a point near k = (0.44, 0.4, 0.06). The least direct gap lies at Γ. Here k is in the reciprocal axes of the conventional cell."]}, "run_times": {"relaxation_and_ground_state": ["r²SCAN+rVV10 single point, 2 runs (20 atoms): 8 s (16 k-points) and 14 s (30 k-points, spin-polarised) on 4 vCPUs (AMD EPYC).", "r²SCAN+rVV10 relaxation (20 atoms, 30 k-points, 10 steps): 35 s on 4 vCPUs (Intel Xeon 6975P-C).", "r²SCAN+rVV10 relaxation (20 atoms, 120 k-points, 2 steps): 3 s on one H100 GPU.", "r²SCAN+rVV10 single point with band energies, 2 runs (20 atoms, 30 k-points): 8 s (bands at 27 k-points) and 10 s (bands at 67 k-points) on 16 vCPUs (AMD EPYC).", "r²SCAN+rVV10 single point with band energies (20 atoms, 30 k-points, bands at 10 k-points): 13 s on 4 vCPUs (AMD EPYC).", "r²SCAN+rVV10+SOC single point with band energies (20 atoms, 16 k-points, bands at 12 k-points): 13 s on 16 vCPUs (AMD EPYC).", "Together these used 13 vCPU-minutes and 3 s of an H100."]}}